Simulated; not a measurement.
{"formula": "SrNiP", "space_group": "P2_13", "property": "optical response and colour of a metal", "method": {"name": "r²SCAN", "program": "dft", "known_error": "In our tests on 21 metals, its reflectance near 633 nm missed the measured one by 4 percentage points in the median, but by 19 to 28 in copper, TiN and AuAl₂, and in an earlier test by 38 in VN."}, "notes": ["The spectrum is that of independent particles, without local fields or spin–orbit coupling. The free electrons' damping isn't calculated, but taken as 0.1 eV. The transitions between bands are smeared by 0.1 eV, and their lifetimes, which would smooth peaks and dips, are left out.", "A reflectance is a flat surface's at normal incidence, and the colour is that of its mirror reflection in daylight. They and ε are means over polarisations. The film is free-standing and has that mean ε, and the sunlight is AM1.5G. The sphere is far smaller than the wavelength, and a value for a range is a mean over photon energy. The dip is the lowest clear local minimum from 390 to 750 nm, and its place is only rough.", "The lowest plasmon is taken as the first energy at which ε₁ rises through zero with an ε₂ under 2, or under 5 if that zero is sharp. The strongest peak of energy loss can lie far higher. Over 8 eV ε₁ often grazes zero, so the plasmon can be many eV wide, and another zero could have counted. Its energy hasn't been tested against measurement."], "caution": "The crystal's structure or ground state is in some doubt; see the notes after the results.", "values": {"unscreened_plasma_energy_of_free_electrons_eV": 1.43, "lowest_plasmon_eV": 14.23, "interband_onset_eV": null, "reflectance_percent": {"450 nm": 43, "550 nm": 41, "633 nm": 46, "650 nm": 49}, "permittivity_at_633_nm": {"ε1": -0.78, "ε2": 11}, "dip_in_reflectance": {"wavelength_nm": 580, "reflectance_percent": 37}, "interband_ε2": {"0.5 eV": 60, "0.75 eV": 42, "1 eV": 11, "1.25 eV": 6.1, "1.5 eV": 16, "2 eV": 10, "3 eV": 6.8, "5 eV": 8.4}, "plasmonic_quality_−ε1/ε2_at_633_nm": 0.07, "colour_CIELAB": {"L*": 70, "a*": 0, "b*": -2, "C*": 2}, "sunlight_absorbed_by_an_opaque_piece_percent": 54, "daylight_through_a_10_nm_film_percent": 37, "absorption_of_a_small_sphere_in_water_um2_per_um3": {"400 to 700 nm": 22, "700 to 1350 nm": 7.5}, "mean_interband_ε2_from_800_to_2500_nm": 24}, "structure": {"cell": {"a": 6.161}, "sites": [["Sr", "4a", 0.1167, 0.1167, 0.1167], ["Ni", "4a", 0.4021, 0.4021, 0.4021], ["P", "4a", 0.8347, 0.8347, 0.8347]], "relaxed_in": "r²SCAN", "starting_structure": "a calculated one from the Alexandria database"}, "ground_state": {"method": "r²SCAN", "program": "dft", "energy_above_hull_meV_per_atom": 53, "magnetic_order": "none"}, "notes_on_the_results": {"notes": ["The mean ε₁ first rises through zero at 0.11 eV, but with an ε₂ of 129 that is too damped to count as a plasmon. The lowest zero that is sharp, or has little loss, is the plasmon at 14.23 eV.", "Up to 8 eV, the mean ε₂ of the transitions between bands has local peaks of 19 at 1.7 eV and 8.4 at 5.0 eV. It is already over 1 at 0.3 eV, the lowest energy that is looked at, so no onset is given. A clear window, in which it stays under 1 just above the plasmon, is looked for only where the plasmon lies under 5 eV.", "Between 0.5 and 5 eV, a small sphere of it in water absorbs with its most prominent peak at 4.48 eV, where its cross-section for each volume is 45 μm² per μm³ and ε is 1.8 + 5.2i. The sphere's plasmon needs ε₁ near −3.5 and a small ε₂.", "The remaining notes are on the crystal's structure and ground state.", "The crystal lies 53 meV per atom above another structure of this formula, one built by analogy with a form of BaPdP, in space group Cmce."]}, "run_times": {"this_property": ["r²SCAN single point with independent-particle optics (12 atoms, 250 k-points, 176 bands, k·p interpolation between the k-points): 83 s on 4 vCPUs (AMD EPYC)."]}}